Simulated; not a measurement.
{"title": "On bare NiO(100), one Ni atom takes 2 Cl and then 2 NH₃", "sort": "ligand addition", "process": "A model of a step in thermal atomic layer etching. Materials and reagents are varied systematically, so this pair needn't be a known or workable etch.", "surface": "bare NiO(100). The reacting atom is one of the top Ni atoms, chosen for its low coordination. It starts with 5 O as neighbours.", "notation": "Each energy is that of its equation's right side less the left, so it's negative where energy is released. What isn't in square brackets is a gas.", "series": [{"series": "On oxides, a metal atom takes 2 Cl and then 2 NH₃", "what_changes": "the surface", "here": "bare NiO(100)"}, {"series": "On the (100) face of a rock-salt oxide, a metal atom takes 2 Cl and then 2 NH₃", "what_changes": "the compound", "here": "NiO"}, {"series": "On bare NiO(100), one Ni atom takes 2 Cl and then 2 of a neutral base", "what_changes": "the ligand", "here": "NH₃"}, {"series": "On bare NiO(100), one Ni atom takes 2 Cl and then one NH₃ after another", "what_changes": "their number", "here": 2}], "method": {"slab": "The slab was cut from the crystal, at r²SCAN+rVV10's lattice, as a stoichiometric and nonpolar one whose ending the learned potential PET-MAD chose. Both its sides were relaxed in r²SCAN+rVV10 before its lowest atoms were held. Its ions start in high spin, in an antiferromagnetic order. The searches for lower electronic states keep that order, and no Hubbard U is used. For this record DFT relaxed all but the 64 held atoms of the slab's 160 (Ni₈₀O₈₀), in a periodic cell of 11.75 by 12.08 Å at 76° (1.38 nm²) that is 27.5 Å high.", "dft": "Plane-wave PAW DFT in our DFT code, with a cutoff of 570 eV (around which the plane waves fade out), the Γ point alone, Gaussian smearing of 0.02 eV and a dipole correction. Each gas is one molecule in a box, at the same cutoff. Structures were converged on r²SCAN+rVV10's own forces, to 0.03 eV/Å unless a doubt says otherwise, by our optimiser, in which a learned potential only chooses the next point. Each energy is then a single point with a search for lower electronic states, magnetic ones included. The values in HSE06-D3(BJ), rev-vdW-DF2, RPBE and ωB97M-V are such single points on r²SCAN+rVV10's structures, and not those methods' own minima or saddles. RPBE has no dispersion term, so can put a state that dispersion binds, as it does a large adsorbed molecule, far too high.", "search": "Each changed surface was searched with the potential PET-MAD-S 1.6, learned from r²SCAN without spin, with D3(BJ) added, in 480 to 816 relaxations from random starts, short hot dynamics, ligands placed anew, hops of anions and hops of protons. That potential was shown Mg in place of Ni, and Zn for the reacting atom. The lowest forms were then annealed and ranked again by a second learned potential, for further starts. Only forms in which every ligand is whole and bonded to the reacting atom, and no other metal atom has moved by over 1.6 Å, were counted. Those counts include a deeper search, from new starts and with more moves of anions, for the surface with 2 Cl and 1 NH₃ on its Ni atom and 2 H on its O atoms, the surface with 2 Cl and 2 NH₃ on its Ni atom and 2 H on its O atoms and the surface without its Ni atom and with 2 H in its place. Some of its starts had the Cl and OH where other ligands' searches had put them. The vacancy was also searched without the limit on moves, which gained 0.1 eV at most. Molecules' shapes and spins were searched with the learned potential OrbMol-v2. DFT relaxed the lowest one or few of each, and its own lowest is given. A lower form may exist.", "crystal": "The bulk crystal is NiO in the space group Fm-3m, relaxed in r²SCAN+rVV10, with a 8×8×8 mesh of k-points. It starts as an antiferromagnet, and its largest moment in μB ends at 1.7 in HSE06-D3(BJ), 1.4 in RPBE, 1.3 in rev-vdW-DF2, 1.6 in r²SCAN+rVV10 and 1.7 in ωB97M-V."}, "known_errors": ["This sort of step hasn't been checked against measurements on surfaces.", "A search with twice the effort and another seed led DFT to a form of one of the changed surfaces over 0.1 eV lower in 11 of 46 repeated cases (by up to 1.33 eV). Those repeats were made without any deeper search. On halides, slabs with 1.5 to 2.1 times the atoms changed 12 cases' energies by 0.076 eV on average (2.1% of their mean size), and by at most 0.22. VASP, on the same structures and where it found the same total moments, changed 26 cases' energies by 0.035 eV on average (1.3% of their mean size), and by at most 0.18. A finer k-mesh changed 24 cases' energies by 0.007 eV on average (0.2% of their mean size), and by at most 0.08.", "With two or more ligands on the atom, one search alone can miss a far lower form. ", "Molecules and crystals passed our check of the changes between like cases, against measured or tabulated enthalpies, which include the vibrations that these energies lack. r²SCAN+rVV10's mean errors, with their shares of the enthalpies' mean size, were 0.17 eV (5%) for 19 sublimations of halides, 0.10 eV (9%) for 13 gaseous dimers and adducts, 0.31 eV (33%) for 9 gas reactions that each exchange two to four F for Cl (half of it from InF₃ alone) and 0.33 eV (35%) for 4 reactions that form gaseous acetylacetonates. In the first two groups its values mostly lie above the enthalpies. On r²SCAN+rVV10's structures the four shares were 4, 8, 50 and 52% in HSE06-D3(BJ); 11, 10, 39 and 46% in rev-vdW-DF2; 43, 42, 41 and 53% in RPBE; 4, 5, 35 and 24% in ωB97M-V.", "Energies are electronic ones, extrapolated to no smearing, with no zero-point, thermal or entropy terms and no spin–orbit coupling. They hold for this slab and coverage, and the slab's size wasn't varied for this case.", "These are differences between minima. No barrier was calculated, nor any decomposition of the ligands, and each gas is the one written molecule, though some would condense or form larger ones."], "values": [{"quantity": "energy to take up the last ligand", "definition": "[the surface with 2 Cl and 1 NH₃ on its Ni atom and 2 H on its O atoms] + NH₃ → [the surface with 2 Cl and 2 NH₃ on its Ni atom and 2 H on its O atoms]", "eV": {"r²SCAN+rVV10": -0.78, "HSE06-D3(BJ)": -0.65, "rev-vdW-DF2": -0.68, "RPBE": -0.16, "ωB97M-V": -0.74}, "agreement": "The 4 methods with dispersion agree on the sign, and span 0.13 eV, or 17% of r²SCAN+rVV10's value. RPBE, without dispersion, has the same sign as r²SCAN+rVV10."}, {"quantity": "energy for the atom to leave with its ligands", "definition": "[the surface with 2 Cl and 2 NH₃ on its Ni atom and 2 H on its O atoms] → [the surface without its Ni atom and with 2 H in its place] + NiCl₂(NH₃)₂", "eV": {"r²SCAN+rVV10": 2.6, "HSE06-D3(BJ)": 2.65, "rev-vdW-DF2": 1.51, "RPBE": 0.05, "ωB97M-V": 2.59}, "agreement": "The 4 methods with dispersion agree on the sign, and span 1.14 eV, or 44% of r²SCAN+rVV10's value. RPBE, without dispersion, has the same sign as r²SCAN+rVV10."}, {"quantity": "energy of the whole removal from this site", "definition": "[the starting surface] + 2 HCl + 2 NH₃ → [the surface without its Ni atom and with 2 H in its place] + NiCl₂(NH₃)₂", "eV": {"r²SCAN+rVV10": -1.8, "HSE06-D3(BJ)": -1.53, "rev-vdW-DF2": -2.42, "RPBE": -1.92, "ωB97M-V": -1.46}, "agreement": "The 4 methods with dispersion agree on the sign, and span 0.96 eV, or 53% of r²SCAN+rVV10's value. RPBE, without dispersion, has the same sign as r²SCAN+rVV10."}, {"quantity": "energy of the whole removal from the bulk crystal", "definition": "[one Ni atom's share of the bulk crystal] + 2 HCl + 2 NH₃ → NiCl₂(NH₃)₂ + H₂O", "eV": {"r²SCAN+rVV10": -1.38, "HSE06-D3(BJ)": -1.33, "rev-vdW-DF2": -2.1, "RPBE": -2.22, "ωB97M-V": -1.21}, "agreement": "The 4 methods with dispersion agree on the sign, and span 0.89 eV, or 64% of r²SCAN+rVV10's value. RPBE, without dispersion, has the same sign as r²SCAN+rVV10."}], "notes": ["With 2 Cl and 2 NH₃, a form with a ligand on a neighbouring atom may lie lower.", "With 2 Cl and 2 NH₃, the Ni atom has moved 2.8 Å from its site, and is already partly removed.", "For NiCl₂(NH₃)₂, a form whose total moment is 2 μB larger lies only 0.13 eV higher in r²SCAN+rVV10. The other methods didn't calculate it.", "HSE06-D3(BJ)'s values are less sure, since the program warned of the starting surface, the surface with 2 Cl and 1 NH₃ on its Ni atom and 2 H on its O atoms, the surface with 2 Cl and 2 NH₃ on its Ni atom and 2 H on its O atoms and the surface without its Ni atom and with 2 H in its place (dispersion reference change).", "D3's coefficients for Ni switch near these structures, by a step of about 0.08 eV for each such atom, so HSE06-D3(BJ)'s values, and any that build on them, are less sure."], "states": {"about": "All of these are r²SCAN+rVV10's, unless a key names another method. An atom's number is its place in the cell, and a bonded neighbour is any atom within about 1.3 times the sum of the covalent radii. Atoms' moments are Hirshfeld's. A slab's gap and edges are those of the whole thin slab at its k-points, surface states and underside included, so they aren't the material's own. Where a molecule has no bound empty level, its LUMO is a state of its box. The dipole is the whole cell's, and is positive where its positive end is on top. Numbers differ from state to state. Positions are those of the reacting atom, its ligands and their bonded neighbours, or of the atoms around a vacancy, with the vacuum along +z.", "each": [{"state": "the starting surface", "formula": "Ni₈₀O₈₀", "bonded_neighbours_Å": {"Ni76": "O123 2.05, O131 2.07, O142 2.07, O139 2.08, O138 2.08"}, "bonds_that_tie_it_to_the_surface_Å": {"Ni76": [2.05, 2.07, 2.07, 2.08, 2.08]}, "bader_charges_e": {"Ni76": 1.24}, "moments_muB": {"cell": 0.0, "Ni76": -1.6, "sizes on the other Ni": "1.55 to 1.60"}, "gap_eV": {"r²SCAN+rVV10": 1.92, "HSE06-D3(BJ)": 3.71}, "band_edges_from_the_vacuum_eV": {"r²SCAN+rVV10": {"highest_filled": -4.81, "lowest_empty": -2.89}, "HSE06-D3(BJ)": {"highest_filled": -5.58, "lowest_empty": -1.87}}, "dipole_e_Å": 0.0, "positions_Å": "Ni76 4.41 7.27 14.25; O123 4.41 7.30 12.20; O131 2.94 5.81 14.26; O138 2.94 8.74 14.26; O139 5.88 8.74 14.26; O142 5.88 5.81 14.26"}, {"state": "the surface with 2 Cl and 1 NH₃ on its Ni atom and 2 H on its O atoms", "formula": "Ni₈₀NH₅O₈₀Cl₂", "other_starts_relaxed_by_dft_lie_higher_by_eV": [0.11, 0.24, 0.24], "bonded_neighbours_Å": {"Ni76": "O131 2.03, O138 2.03, N165 2.08, Cl163 2.40, Cl161 2.42", "H162": "O142 0.98", "H164": "O139 0.98"}, "bonds_that_tie_it_to_the_surface_Å": {"Ni76": [2.03, 2.03]}, "ligands'_bonds_to_metal_atoms_Å": ["Cl: Cl161–Ni71 2.54, Cl161–Ni76 2.42", "Cl: Cl163–Ni54 2.55, Cl163–Ni76 2.40", "NH₃: N165–Ni76 2.08"], "rise_from_its_starting_place_Å": 1.26, "bader_charges_e": {"Ni76": 1.16, "Cl161": -0.67, "Cl163": -0.67, "N165": -1.1, "sum over the ligands": -1.21}, "moments_muB": {"cell": 0.0, "Ni76": -1.6, "sizes on the other Ni": "1.55 to 1.61"}, "gap_eV": {"r²SCAN+rVV10": 1.56, "HSE06-D3(BJ)": 3.57}, "dipole_e_Å": -0.1}, {"state": "the surface with 2 Cl and 2 NH₃ on its Ni atom and 2 H on its O atoms", "formula": "Ni₈₀N₂H₈O₈₀Cl₂", "other_starts_relaxed_by_dft_lie_higher_by_eV": [0.0, 0.0, 0.21], "bonded_neighbours_Å": {"Ni76": "O131 1.99, N164 2.09, N169 2.15, Cl168 2.33, Cl163 2.34", "H161": "O142 0.97", "H162": "O138 0.97"}, "bonds_that_tie_it_to_the_surface_Å": {"Ni76": [1.99]}, "ligands'_bonds_to_metal_atoms_Å": ["Cl: Cl163–Ni66 2.41, Cl163–Ni76 2.34", "NH₃: N164–Ni76 2.09", "Cl: Cl168–Ni54 2.40, Cl168–Ni76 2.33", "NH₃: N169–Ni76 2.15"], "rise_from_its_starting_place_Å": 2.1, "bader_charges_e": {"Ni76": 1.13, "Cl163": -0.68, "N164": -1.11, "Cl168": -0.67, "N169": -1.17, "sum over the ligands": -1.17}, "moments_muB": {"cell": 0.0, "Ni76": -1.58, "sizes on the other Ni": "1.55 to 1.62"}, "gap_eV": {"r²SCAN+rVV10": 1.4, "HSE06-D3(BJ)": 3.26}, "band_edges_from_the_vacuum_eV": {"r²SCAN+rVV10": {"highest_filled": -4.42, "lowest_empty": -3.02}, "HSE06-D3(BJ)": {"highest_filled": -5.23, "lowest_empty": -1.97}}, "dipole_e_Å": 0.28, "positions_Å": "Ni54 4.38 4.22 14.34; Ni66 1.34 7.25 14.34; Ni76 3.09 5.96 16.35; O131 2.83 5.72 14.38; O138 2.97 8.89 14.25; O142 6.03 5.84 14.26; H161 5.32 6.20 14.80; H162 3.34 8.16 14.76; Cl163 1.44 7.58 16.73; N164 1.65 4.54 16.92; H165 0.71 4.78 16.61; H166 1.63 4.54 17.94; H167 1.88 3.60 16.63; Cl168 4.69 4.31 16.72; N169 4.60 7.47 16.50; H170 5.10 7.97 15.74; H171 5.32 7.04 17.08; H172 4.15 8.19 17.06"}, {"state": "NH₃", "formula": "NH₃", "bader_charges_e": {"N1": -1.05}}, {"state": "the surface without its Ni atom and with 2 H in its place", "formula": "Ni₇₉H₂O₈₀", "other_starts_relaxed_by_dft_lie_higher_by_eV": [0.19], "bonded_neighbours_Å": {"H160": "O138 0.97", "H161": "O130 0.97", "O130": "H161 0.97, Ni52 2.09, Ni53 2.14, Ni66 2.16, Ni54 2.16", "O138": "H160 0.97, Ni73 2.09, Ni72 2.13, Ni71 2.15, Ni77 2.18", "O122": "Ni45 1.98, Ni52 2.02, Ni73 2.02, Ni70 2.05, Ni76 2.05", "O141": "Ni59 1.97, Ni77 2.04, Ni70 2.04, Ni54 2.04", "O137": "Ni78 1.96, Ni71 2.04, Ni76 2.04, Ni66 2.04"}, "moments_muB": {"cell": 2.0, "sizes on the other Ni": "1.54 to 1.61"}, "gap_eV": {"r²SCAN+rVV10": 1.74, "HSE06-D3(BJ)": 3.6}, "dipole_e_Å": 0.1, "positions_Å": "O122 4.41 7.29 12.10; O130 2.94 5.82 14.30; O137 2.82 8.86 14.29; O138 5.87 8.75 14.29; O141 5.99 5.70 14.28; H160 5.27 8.11 14.70; H161 3.56 6.43 14.72"}, {"state": "NiCl₂(NH₃)₂", "formula": "NiN₂H₆Cl₂", "other_starts_relaxed_by_dft_lie_higher_by_eV": [0.13], "bonded_neighbours_Å": {"Ni1": "N4 1.90, N8 1.90, Cl2 2.15, Cl3 2.16"}, "bader_charges_e": {"Ni1": 0.86, "Cl2": -0.63, "Cl3": -0.63, "N4": -1.04, "N8": -1.04}, "homo_lumo_gap_eV": {"r²SCAN+rVV10": 1.99, "HSE06-D3(BJ)": 4.46}, "positions_Å": "Ni1 8.57 8.05 8.11; Cl2 9.06 9.51 9.62; Cl3 8.09 6.59 6.60; N4 10.02 6.96 8.68; H5 9.67 6.03 8.92; H6 10.48 7.37 9.48; H7 10.68 6.85 7.92; N8 7.12 9.12 7.52; H9 7.21 9.29 6.52; H10 7.09 9.99 8.03; H11 6.25 8.61 7.65"}, {"state": "HCl", "formula": "HCl", "bonded_neighbours_Å": {"H1": "Cl2 1.28"}, "bader_charges_e": {"H1": 0.29, "Cl2": -0.29}}, {"state": "H₂O", "formula": "H₂O", "bonded_neighbours_Å": {"H1": "O2 0.96"}, "bader_charges_e": {"H1": 0.57, "O2": -1.14}}]}, "run_times": ["r²SCAN+rVV10 relaxation in our DFT code, with the learned potential PET-MAD choosing the steps, 13 runs (160 to 172 atoms): 328 to 1,869 s each on 16 vCPUs (AMD EPYC, Intel Xeon).", "r²SCAN+rVV10 single point in our DFT code, with a search for lower electronic states, 13 runs (160 to 172 atoms): 174 to 793 s each on 16 vCPUs (AMD EPYC, Intel Xeon, Intel Xeon 6975P-C).", "search for low forms with the learned potential PET-MAD and D3(BJ), 20 runs (161 to 188 atoms): 1,103 to 4,847 s each on 16 vCPUs (AMD EPYC, Intel Xeon).", "search for low forms with the learned potential PET-MAD and D3(BJ) (160 atoms): 2,071 s on 32 vCPUs (AMD EPYC).", "rev-vdW-DF2 single point in our DFT code, with a search for lower electronic states, 5 runs (160 to 172 atoms): 80 to 171 s each on 16 vCPUs (AMD EPYC, Intel Xeon 6975P-C).", "RPBE single point in our DFT code, with a search for lower electronic states, 5 runs (160 to 172 atoms): 66 to 360 s each on 16 vCPUs (AMD EPYC, AMD EPYC 9755, Intel Xeon).", "HSE06-D3(BJ) single point in our DFT code, with a search for lower electronic states, 2 runs (160 to 161 atoms): 31 to 34 s each on one H200.", "ωB97M-V single point in our DFT code, with a search for lower electronic states, 2 runs (160 to 161 atoms): 80 to 82 s each on one H200.", "anneals by molecular dynamics, and relaxations with a learned potential, and not DFT, 4 runs (161 to 172 atoms): 121 to 156 s each on one shared H100.", "HSE06-D3(BJ) single point in our DFT code, with a search for lower electronic states, 3 runs (161 to 172 atoms): 36 to 37 s each on one H100.", "ωB97M-V single point in our DFT code, with a search for lower electronic states, 3 runs (161 to 172 atoms): 92 to 117 s each on one H100.", "search for a molecule's low forms with the learned potential OrbMol-v2, 4 runs (2 to 11 atoms): 8 to 25 s each on 8 vCPUs (AMD EPYC).", "r²SCAN+rVV10 relaxation of a molecule in our DFT code, with the learned potential OrbMol-v2 choosing the steps, 5 runs (2 to 11 atoms): 13 to 100 s each on 16 vCPUs (AMD EPYC).", "r²SCAN+rVV10 single point of a molecule in our DFT code, with a search for lower electronic states, 4 runs (2 to 11 atoms): 32 to 163 s each on 8 vCPUs (AMD EPYC).", "rev-vdW-DF2 single point of a molecule in our DFT code, with a search for lower electronic states, 4 runs (2 to 11 atoms): 18 to 86 s each on 8 vCPUs (AMD EPYC).", "RPBE single point of a molecule in our DFT code, with a search for lower electronic states, 4 runs (2 to 11 atoms): 9 to 43 s each on 8 vCPUs (AMD EPYC).", "HSE06-D3(BJ) single point of a molecule in our DFT code, with a search for lower electronic states, 3 runs (2 to 4 atoms): 17 to 23 s each on 8 vCPUs (AMD EPYC).", "ωB97M-V single point of a molecule in our DFT code, with a search for lower electronic states, 3 runs (2 to 4 atoms): 60 to 68 s each on 8 vCPUs (AMD EPYC).", "r²SCAN+rVV10 single point of a molecule in our DFT code, with a search for lower electronic states (11 atoms): 78 s on 16 vCPUs (Intel Xeon).", "HSE06-D3(BJ) single point of a molecule in our DFT code, with a search for lower electronic states (11 atoms): 17 s on one H100.", "ωB97M-V single point of a molecule in our DFT code, with a search for lower electronic states (11 atoms): 25 s on one H100.", "r²SCAN+rVV10 single point of the bulk crystal in our DFT code, with a search for lower electronic states (4 atoms): 8 s on 16 vCPUs (AMD EPYC).", "rev-vdW-DF2 single point of the bulk crystal in our DFT code, with a search for lower electronic states (4 atoms): 5 s on 16 vCPUs (AMD EPYC).", "RPBE single point of the bulk crystal in our DFT code, with a search for lower electronic states (4 atoms): 6 s on 16 vCPUs (AMD EPYC).", "HSE06-D3(BJ) single point of the bulk crystal in our DFT code, with a search for lower electronic states (4 atoms): 15 s on one H100.", "ωB97M-V single point of the bulk crystal in our DFT code, with a search for lower electronic states (4 atoms): 19 s on one H100."]}